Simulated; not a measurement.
{"formula": "Y3CP", "space_group": "Cmcm", "property": "Bader charges", "method": {"name": "r²SCAN, with Bader's analysis of the density", "program": "our DFT code", "known_error": "In our tests on over 100 crystals, our DFT code's and VASP's mean charges of an element differed by 0.01 e in the median, and by about 0.3 e at most, in perchlorates, where our DFT code's match a calculation with all the electrons."}, "notes": ["A Bader charge is not an oxidation state: in a salt it's usually smaller, and in an alloy it also counts how the atoms share the space.", "Our own script averages the atoms' charges, and gives any maximum of the density on a bond between two like atoms of a non-metal or metalloid to those atoms.", "Electrons between the atoms, as in an electride, count as an atom's unless the density has a maximum there.", "The remaining notes are on the crystal's structure and ground state.", "r²SCAN can give a metal moments that are too large, or that the real one lacks, and can choose the wrong order."], "caution": "The crystal's structure or ground state is in some doubt; see the notes after the results.", "values": {"mean_charges_e": {"Y": 1.54, "C": -2.4, "P": -2.11}, "mean_basin_volumes_Å3": {"Y": 17.2, "C": 21.2, "P": 31.7}, "electrons_outside_the_atoms_per_formula_unit": 0.11}, "structure": {"cell": {"a": 3.772, "b": 11.997, "c": 9.335}, "sites": [["Y", "4c", 0, 0.0704, 0.25], ["Y", "8f", 0, 0.369, 0.0587], ["C", "4a", 0, 0, 0], ["P", "4c", 0, 0.7471, 0.25]], "relaxed_in": "r²SCAN", "starting_structure": "a calculated one from the Open Quantum Materials Database"}, "ground_state": {"method": "r²SCAN", "program": "our DFT code", "energy_above_hull_meV_per_atom": 55, "magnetic_order": "ferromagnetic", "kind_of_order_is_decided_in_this_method": false}, "notes_on_the_results": {"notes": ["The density has maxima away from the nuclei, whose 0.11 electrons per formula unit belong to no atom.", "The remaining notes are on the crystal's structure and ground state.", "The magnetic order is undecided, since a rougher run with opposed spins, which are slight within the atomic spheres, ended near or below parallel spins and wasn't followed up."]}, "run_times": {"this_property": ["Our DFT code, r²SCAN single point with Bader charges (10 atoms, 432 k-points, spin-polarised): 51 s on 16 vCPUs (AMD EPYC)."]}}